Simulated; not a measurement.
{"formula": "Ti3W", "space_group": "Cmcm", "property": "phonon-limited electrical resistivity", "method": {"name": "An attempt at harmonic phonons and their coupling to the electrons by linear response in r²SCAN, without spin–orbit coupling, and then at the Boltzmann equation, whose result our own script scales to the converged plasma energy", "program": "dft", "known_error": "In our tests, several metals that have been made had an imaginary phonon in PBEsol, and of the 48 that didn't, three had one in r²SCAN."}, "notes": ["Its metals are perfectly ordered here, and a real alloy of them may not be. The resistivity is the ordered model's. Scattering by disorder is left out, and can far outweigh the phonons', so the disordered alloy's may be many times higher.", "The DFT code relaxed the crystal again in r²SCAN, where its volume is the same. Linear response gave its harmonic phonons and their coupling to the electrons, on a mesh that stands for a supercell 13 Å wide. The electrons' smearing of 0.4 eV, with which the phonons were calculated, can hide a weak charge-density wave. For the sums over the Fermi surface, the phonons and their coupling were interpolated onto a much denser mesh."], "caution": "Some of these results are doubtful; see the notes after them.", "structure": {"cell": {"a": 6.665, "b": 8.966, "c": 4.426}, "sites": [["Ti", "4c", 0, 0.1187, 0.25], ["Ti", "8g", 0.2273, 0.3778, 0.25], ["W", "4c", 0, 0.6369, 0.25]], "relaxed_in": "r²SCAN", "starting_structure": "a calculated one from the Open Quantum Materials Database"}, "values": {"resistivity_300K_microohm_cm": null}, "ground_state": {"method": "r²SCAN", "program": "dft", "energy_above_hull_meV_per_atom": 101, "magnetic_order": "none"}, "notes_on_the_results": {"notes": ["No value is given. Its phonons are real at the calculated wavevectors but come out imaginary between them, as they do in a crystal that is nearly unstable, or on a mesh that is too coarse. One such is 0.7i meV, which may be a real instability or the interpolation's fault. There were 3 runs, in which the phonons' mesh, the k-points and the Fermi surface's mesh stood for supercells of the following widths. At 11, 33 and 89 Å, some phonons came out imaginary between the calculated wavevectors, and λ was 2.10. At 13, 40 and 97 Å, some phonons came out imaginary between the calculated wavevectors, and λ was 2.14. At 17, 34 and 101 Å, some phonons came out imaginary between the calculated wavevectors. No larger mesh was tried, by our limits on a calculation's memory and time. The last run that gave numbers is the one at 13, 40 and 97 Å.", "The run's numbers follow all the same. They may be far off.", "By the Boltzmann equation, phonons give a perfect crystal 156 μΩ cm at 300 K, as the inverse of its mean conductivity. It is 165 along a, 150 along b and 154 along c.", "Carriers, in r²SCAN: a plasma energy of 3.57 eV, 1.39 states per eV per atom at the Fermi level, and a root mean square speed of 0.24 × 10⁶ m/s. The plasma energy is a root mean square over directions. It is 3.51 along a, 3.74 along b and 3.47 along c.", "Scattering: λ = 2.14, and λ_tr = 1.86 with each collision counted by how much it turns the current. Half of λ_tr comes from phonons under 10.0 meV. The lifetime, by Drude's formula, is 2.46 fs.", "In μΩ cm, the resistivity is 1207 λ_tr over the square of the plasma energy in eV, times 0.97 for how fully 300 K excites the phonons, and times 0.91 for the rest: the current favours the states that scatter least, and the bands change within kT of the Fermi level. With only the temperature and the phonons' excitation changed, as in Ziman's formula, it rises by 0.351% per K at 300 K, and falls to 30.1 μΩ cm at 77 K, where that formula errs high. Half of the resistivity at 77 K comes from phonons under 7.8 meV.", "The mean free path, weighted by the current, is 0.956 nm. That is so short that a real crystal's resistivity would begin to saturate, below this value. A square wire 8 nm wide along b, the best of three directions at right angles, would have 163 μΩ cm, if its walls scatter every electron diffusely. Wires in other directions may differ: in our two tests on cubic metals, they gave up to 7% more in NiAl, and about twice as much in ReO₃.", "By Drude's formula, the resistivity is scaled from the plasma energy on the Fermi surface's mesh to the converged one. The mean free path isn't scaled, and its change with the mesh isn't given. With an eighth of the points on the mesh for the Fermi surface, the resistivity comes out within 1%, and the wire's differs by under 1%. The density of states on the mesh for the Fermi surface is 4% above the converged one, so λ is probably about as much too high. The figure that is given for the states at the Fermi level is the converged one, and not the mesh's. These numbers are from the run at 13, 40 and 97 Å. At q = (0.5, 0.5, 0) and q = (0.5, 0.5, 0.5) in the reciprocal axes of the cell that is given, where a distortion would double the primitive cell, the phonons are merely interpolated, so an instability there could be missed. The usual correction of the interpolated phonons, from a finer mesh of k-points, couldn't be had, so they are interpolated plainly, which can put λ a fifth or more off.", "Its λ is over 1.3, and one so large is often overstated. In our test, three compounds with one got about two to four times the λ that measurements give. The resistivity rises with λ. Spin fluctuations are left out, and if they are strong here they would add to the resistivity. Spin–orbit coupling is left out, which may matter with W.", "The remaining notes are on the crystal's structure and ground state.", "Another structure of this formula, one from Alexandria in space group P2_1/m, lies 32 meV per atom below the crystal."]}, "run_times": {"this_property": ["r²SCAN single point, 2 runs (8 atoms): 9 s (72 k-points) and 13 s (648 k-points) on 4 vCPUs (AMD EPYC).", "r²SCAN relaxation (8 atoms, 288 k-points, 2 steps): 6 s on 16 vCPUs (AMD EPYC).", "r²SCAN DFPT electron–phonon coupling with its ground state, Boltzmann resistivity and Eliashberg equations, 2 runs (8 atoms): 22 min (9×9×9 k-mesh, 3×3×3 q-mesh, 22×22×22 fine k- and q-mesh) and 27 min (216 k-points, 8-point q-mesh, 4,096-point fine k- and q-mesh) on 60 vCPUs (Intel Xeon).", "r²SCAN DFPT electron–phonon coupling with its ground state, Boltzmann resistivity and Eliashberg equations, completed despite an imaginary phonon (8 atoms, 288 k-points, 36-point q-mesh, 7,776-point fine k- and q-mesh): 16 min on 60 vCPUs (Intel Xeon).", "Together these used 66 vCPU-hours."]}}